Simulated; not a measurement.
{"formula": "KBaYSi2O7", "space_group": "P2_1/c", "property": "point defect", "of": {"defect": "N on O's site", "site": ["O", "4e", 0.1777, 0.7029, 0.7638]}, "method": {"name": "HSE06 supercell at one k-point, with the atoms held where r²SCAN left them after a search in PBEsol, and corrected for its size", "program": "VASP 6.6.1, with our DFT code for the band gap and the permittivities, and pydefect 0.10.1 for the correction"}, "notes": ["Charges from +1 to −1 were calculated, in a supercell of 96 atoms whose images lie 11.3 Å apart. There, at one mean-value k-point, away from Γ, VASP relaxed eleven defect structures with PBEsol, and then, with r²SCAN, the best at each charge that the defect held. A relaxation stops, often at its first step in the second functional, once it is predicted to gain under 4 meV more in the first or 8 meV in the second, and that gain is counted. One that runs out of steps may have up to 50 meV left. The size correction (after Kumagai and Oba) uses a static permittivity of 9.0 to 11.9 by axis. Of three sites it is on the one that is lowest at a charge of −1, by 0.47 and 0.47 eV in PBEsol. Its other charges were started only there, and on another site its levels may differ. Of the seven sites that O has, only three were calculated.", "Only the nearest neighbours are listed, so longer bonds may be left out.", "The remaining notes are on the crystal's structure and ground state.", "The gap in r²SCAN is typically 20 to 30% too narrow, by our tests."], "caution": "Some of these results are doubtful; see the notes after them.", "values": {"host_band_gap_eV": 6.49, "stable_charges": null, "transition_levels": [{"charges": "+1/0", "above_valence_band_eV": null, "below_conduction_band_eV": null}, {"charges": "0/-1", "above_valence_band_eV": 2.62, "below_conduction_band_eV": 3.87}]}, "structure": {"cell": {"a": 9.78, "b": 5.729, "c": 14.237, "beta": 117.01}, "sites": [["K", "4e", 0.0041, 0.2347, 0.1351], ["Ba", "4e", 0.4648, 0.2309, 0.328], ["Y", "4e", 0.2612, 0.2406, 0.5218], ["Si", "4e", 0.171, 0.7447, 0.1464], ["Si", "4e", 0.3265, 0.7287, 0.3786], ["O", "4e", 0.0088, 0.2404, 0.4361], ["O", "4e", 0.1777, 0.7029, 0.7638], ["O", "4e", 0.2577, 0.0013, 0.6513], ["O", "4e", 0.2639, 0.5395, 0.6271], ["O", "4e", 0.2998, 0.0347, 0.9083], ["O", "4e", 0.3239, 0.5807, 0.9612], ["O", "4e", 0.4798, 0.7431, 0.3613]], "relaxed_in": "r²SCAN", "starting_structure": "a measured one from the Crystallography Open Database"}, "ground_state": {"method": "r²SCAN", "program": "our DFT code", "energy_above_hull_meV_per_atom": 0, "magnetic_order": "none"}, "notes_on_the_results": {"notes": ["VASP then ran HSE06 on three of the defect's structures and on the perfect cell, with the atoms held. Those are the states that were stable in r²SCAN or might become so, and the hybrid hasn't tested any other charge. The valence-band top is the perfect cell's highest level, moved by r²SCAN's step from its k-point to the true top, and the gap of 6.5 eV is HSE06's by our DFT code.", "The study in r²SCAN has these doubts. At a charge of +1, but for the move of the valence-band top to HSE06's, holes are bound hardly more deeply than in the perfect crystal, if at all, and may lie on the host. So that charge isn't counted. Whether a charge more positive than 0 is stable isn't known, since that turns on an energy that this method can't give. The hybrid ran only on its structures, so a level beside a charge of +1 isn't settled here either.", "As the Fermi level rises through the gap, the defect's charge seems to go from +1 to 0, then −1. (+1/0) isn't settled, and came out 0.06 eV above the valence-band top and 6.43 eV below the conduction-band bottom. (0/−1) lies 2.62 eV above the valence-band top and 3.87 eV below the conduction-band bottom.", "Counting from the valence-band top, the study from r²SCAN's energies, in the same gap, has (+1/0) at 0.39 eV; (0/−1) at 2.69 eV. Not all of that study's levels are settled.", "At a charge of −1, it has 2 Si at 1.68 Å, where O had 2 Si at 1.67 Å. At a charge of 0, with one unpaired electron and 74% of the atoms' spin on one N, it has 2 Si at 1.74 Å, where O had 2 Si at 1.67 Å. At a charge of +1, it has 2 Si at 1.74 Å, where O had 2 Si at 1.67 Å.", "At a charge of +1, HSE06 leaves a force of 1.0 eV/Å, net of any in the perfect cell, on an atom, so that state might gain up to some tenths of an eV by relaxing.", "HSE06 often makes so wide a gap too narrow, by a few tenths of an eV or, in the widest, by over 2 eV, so levels may lie further from one edge or both than is given, and one just inside the true gap may be missed."], "on_the_method": {"known_error": "Only two deep acceptors' levels were checked, which were 0.06 and 0.13 eV deeper than measured."}}, "run_times": {"this_property": ["Our DFT code, r²SCAN single point (48 atoms, 18 k-points): 10 s on 16 vCPUs (AMD EPYC).", "Our DFT code, HSE06 single point (48 atoms, 8 k-points): 2.5 min on 32 vCPUs (AMD EPYC).", "Our DFT code, r²SCAN single point with band energies (48 atoms, 30 k-points, bands at 4 k-points): 16 s on 16 vCPUs (AMD EPYC).", "Our DFT code, r²SCAN DFPT Γ-point phonons, permittivity and Born charges with their ground state (48 atoms, 18 k-points, further k-points of its own for the field's response): 2.6 min on 16 vCPUs (AMD EPYC).", "pydefect, finite-size charge corrections, 12 runs: 2 to 3 s each on 4 vCPUs (Intel Xeon), summing to 29 s.", "Its runs, timed or not, include those on the perfect crystal, and the semilocal search for the defect's structures."]}}